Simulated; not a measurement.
{"formula": "Ag7Au2", "space_group": "P-31m", "property": "plasma frequency and Fermi velocity", "method": {"name": "r²SCAN", "program": "The DFT code and BoltzTraP2 26.3.1", "known_error": "In our tests on 28 metals, its plasma frequencies missed the measured ones by 13% in the median and were mostly too high, most of all in the magnets Fe and FeSn, at 1.7 and 2.6 times the measured."}, "notes": ["BoltzTraP2 interpolated the bands from 7456 irreducible k-points. The sums over the Fermi surface are at 300 K, without spin–orbit coupling. The plasma frequency is Drude's, unscreened. All electrons are taken to have one mean free path λ, which isn't calculated. Correlations that make electrons heavier are left out."], "values": {"plasma_frequency_eV": 7.95, "rms_fermi_velocity_1e5_m_per_s": 12.8, "resistivity_times_mean_free_path_1e-16_ohm_m2": 10.3, "lowest_plasma_frequency_eV": 7.33, "highest_plasma_frequency_eV": 8.24, "resistivity_times_mean_free_path_along_best_axis_1e-16_ohm_m2": 9.63, "resistivity_times_mean_free_path_along_worst_axis_1e-16_ohm_m2": 11.8}, "structure": {"cell": {"a": 5.027, "c": 7.122}, "sites": [["Ag", "1a", 0, 0, 0], ["Ag", "6k", 0.3336, 0, 0.3348], ["Au", "2c", "1/3", "2/3", 0]], "relaxed_in": "r²SCAN", "starting_structure": "a calculated one from the Alexandria database"}, "ground_state": {"method": "r²SCAN", "program": "dft", "energy_above_hull_meV_per_atom": 14, "magnetic_order": "none"}, "notes_on_the_results": {"notes": ["The plasma frequency is 8.24 eV in the ab plane and 7.33 along c, with a root mean square of 7.95. On their own k-mesh, these sums have 0.26 states per eV and atom at the Fermi level.", "The resistivity times λ is 9.63 × 10⁻¹⁶ Ω m² in the ab plane and 11.8 along c, with a harmonic mean of 10.3."]}, "run_times": {"this_property": ["r²SCAN single point with band energies (9 atoms, 384 k-points, bands at 69 k-points): 20 s on 4 vCPUs (AMD EPYC).", "r²SCAN single point with band energies, 23 runs (9 atoms, 384 k-points): from 9 s (bands at 421 k-points) to 31 s (bands at 746 k-points) on 16 vCPUs (AMD EPYC), summing to 7.1 min.", "BoltzTraP2, band interpolation and Boltzmann transport, 5 runs (9 atoms): from 12 s (6 bands, 161 irreducible k-points) to 51 s (6 bands, 2,662 irreducible k-points) on 4 vCPUs (Intel Xeon), summing to 1.7 min.", "BoltzTraP2, band interpolation and Boltzmann transport (9 atoms, 6 bands, 7,456 irreducible k-points): 3.4 min on 32 vCPUs (AMD EPYC).", "Together these used 3.9 vCPU-hours."]}}